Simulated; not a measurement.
{"formula": "Ba5Pt2In", "space_group": "I4/mcm", "property": "relaxed structure and formation energy", "method": {"name": "r²SCAN", "program": "our DFT code", "known_error": "On alloys and other crystals with few anions or none in our tests, it missed measured formation enthalpies by 0.05 eV per atom and volumes by 1.5% on average. Its competing phases and elements may have used any of our builds. Put on one zero, their energies agreed within 0.13 meV per atom in nine of ten, but about one magnetic run in fifty ended in another state."}, "notes": ["A learned potential took the relaxation's first steps, and DFT finished it. No distortion of lower symmetry was looked for, except any that an order of spins or orbitals brings, so the crystal may be unstable against one.", "The values with spin–orbit coupling rest on a further run, with no atom moved and the spins started along c. All the others leave it out. In our tests on six compounds, our DFT code and VASP differed by 0.01 eV per atom on average in the coupling's effect on the formation energy.", "The hull is built from a list of measured and predicted phases of these elements, in the same method. Most of those were relaxed by a learned potential and then loosely by DFT, which in a few left the potential's cell as it was.", "In our tests the cohesive energies of 22 transition metals missed by 0.4 eV per atom on average, and a compound carries its elements' errors in proportion.", "The states at the Fermi level are averaged over about 0.1 eV.", "A label such as Ba1 counts that element's sites, in the structure's order.", "The formation energy is relative to bcc Ba, fcc Pt and tetragonal In.", "Our list of phases has no other structure of this formula, so none was compared."], "caution": "Some of these results are doubtful; see the notes after them.", "structure": {"cell": {"a": 8.632, "c": 16.147}, "sites": [["Ba", "4c", 0, 0, 0], ["Ba", "16l", 0.1714, 0.6714, 0.1326], ["Pt", "8h", 0.3794, 0.8794, 0], ["In", "4a", 0, 0, 0.25]], "relaxed_in": "r²SCAN", "before_relaxation": {"source": "a guess, made by putting other elements into another crystal's structure, and relaxing or resizing it with learned potentials", "space_group": "I4/mcm", "cell": {"a": 8.582, "c": 15.994}, "sites": [["Ba", "4c", 0, 0, 0], ["Ba", "16l", 0.1714, 0.6714, 0.1322], ["Pt", "8h", 0.3806, 0.8806, 0], ["In", "4a", 0, 0, 0.25]]}}, "values": {"formation_energy_eV_per_atom": -0.67, "energy_above_hull_meV_per_atom": 17, "cohesive_energy_eV_per_atom": 3.66, "band_gap_eV": 0.0, "states_at_fermi_level_per_eV_per_atom": 0.71, "unenhanced_sommerfeld_coefficient_mJ_per_K2_per_mol_of_atoms": 1.68, "density_g_per_cm3": 6.58, "volume_Å3_per_atom": 37.6, "magnetic_order": "ferromagnetic", "kind_of_order_is_decided_in_this_method": true, "net_moment_μB_per_formula_unit": 0.26, "formation_energy_with_spin_orbit_eV_per_atom": -0.64, "band_gap_with_spin_orbit_eV": 0.0, "dimensions_of_bonding": 3, "is_polar": false, "nearest_neighbours_Å": {"Pt–Pt": 2.94, "Ba–Pt": 3.32, "Ba–In": 3.72}, "neighbours": {"Ba1": "4 Pt at 3.44 Å, 8 Ba at 3.85 Å and 2 In at 4.04 Å", "Ba2": "3 Pt (1 at 3.32 and 2 at 3.34 Å), 2 In at 3.72 Å and 5 Ba at 3.85 to 4.28 Å", "Pt": "1 Pt at 2.94 Å and 8 Ba (2 at 3.32, 4 at 3.34 and 2 at 3.44 Å)", "In": "10 Ba (8 at 3.72 and 2 at 4.04 Å)"}, "lowest_mixture_of_other_formulas": [{"formula": "Ba2Pt", "space_group": "R-3m", "share_of_atoms": 0.75, "formation_energy_eV_per_atom": -0.723, "structure_is_from": "Alexandria"}, {"formula": "BaIn", "space_group": "Cmcm", "share_of_atoms": 0.25, "formation_energy_eV_per_atom": -0.579, "structure_is_from": "the Materials Project"}], "energy_above_that_mixture_meV_per_atom": 17}, "notes_on_the_results": {"notes": ["The relaxed crystal is itself among the listed phases, one built by analogy with a form of Ba₅InSi₂.", "DFT often gives a metal weak moments that the real one lacks, so this one's may not be real.", "Its states at the Fermi level have no value with spin–orbit coupling, since the ground state and the further runs with it and without it don't all have the same net moment, which may or may not be the coupling's doing."]}, "run_times": {"relaxation_and_ground_state": ["The learned potential PET-MAD, first guess at the structure, which DFT may not use (16 atoms): 11 s on 4 vCPUs (Intel Xeon).", "Our DFT code, r²SCAN single point, 3 runs (16 atoms): from 10 s (75 k-points, light settings) to 19 s (16 k-points, spin-polarised) on 4 vCPUs (AMD EPYC), summing to 39 s.", "Our DFT code, r²SCAN single point, 5 runs (spin-polarised, light settings): from 14 s to 55 s (both of those: 32 atoms, 32 k-points) on 16 vCPUs, summing to 2.4 min.", "Our DFT code, r²SCAN relaxation, 3 runs (16 atoms): from 10 s (147 k-points, 2 steps) to 45 s (147 k-points, spin-polarised, 4 steps) on 16 vCPUs (Intel Xeon), summing to 80 s.", "Our DFT code, r²SCAN single point with band energies (16 atoms, 147 k-points, bands at 61 k-points, spin-polarised): 29 s on 16 vCPUs (AMD EPYC).", "Our DFT code, r²SCAN single point with density of states (16 atoms, 32 k-points, 256-point k-mesh for the density of states, spin-polarised): 40 s on 16 vCPUs (Intel Xeon).", "Our DFT code, r²SCAN+SOC single point with density of states (16 atoms, 32 k-points, 256-point k-mesh for the density of states): 66 s on 16 vCPUs (Intel Xeon).", "Together these used 1.7 vCPU-hours."]}}